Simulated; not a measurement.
{"formula": "Hf3VS8", "space_group": "C2/m", "property": "plasma frequency and Fermi velocity", "method": {"name": "r²SCAN+rVV10", "program": "The DFT code and BoltzTraP2 26.3.1", "known_error": "In our tests on 28 metals, its plasma frequencies missed the measured ones by 13% in the median and were mostly too high, most of all in the magnets Fe and FeSn, at 1.7 and 2.6 times the measured."}, "notes": ["BoltzTraP2 interpolated the bands from 1550 irreducible k-points. The sums over the Fermi surface are at 300 K, without spin–orbit coupling. The plasma frequency is Drude's, unscreened. All electrons are taken to have one mean free path λ, which isn't calculated. Correlations that make electrons heavier are left out.", "These are the figures of the magnetic order that is given, and can change much with that order.", "The remaining notes are on the crystal's structure and ground state.", "r²SCAN+rVV10 can give a metal moments that are too large, or that the real one lacks, and can choose the wrong order."], "caution": "Some of these results are doubtful; see the notes after them.", "structure": {"cell": {"a": 12.325, "b": 7.121, "c": 7.266, "beta": 124.7}, "sites": [["Hf", "2a", 0, 0, 0], ["Hf", "4e", 0.25, 0.25, 0], ["V", "2b", 0, 0.5, 0], ["S", "4i", 0.2491, 0, 0.2451], ["S", "4i", 0.26, 0, 0.7616], ["S", "8j", 0.0001, 0.2606, 0.7636]], "relaxed_in": "r²SCAN+rVV10", "starting_structure": "a calculated one from the Alexandria database"}, "values": {"plasma_frequency_eV": 0.36, "rms_fermi_velocity_1e5_m_per_s": 1.49, "resistivity_times_mean_free_path_1e-16_ohm_m2": 669, "lowest_plasma_frequency_eV": 0.12, "highest_plasma_frequency_eV": 0.45, "resistivity_times_mean_free_path_along_best_axis_1e-16_ohm_m2": 462, "resistivity_times_mean_free_path_along_worst_axis_1e-16_ohm_m2": null, "spin_polarisation_of_current_percent": 97}, "ground_state": {"method": "r²SCAN+rVV10", "program": "dft", "energy_above_hull_meV_per_atom": 67, "magnetic_order": "ferromagnetic", "kind_of_order_is_decided_in_this_method": false}, "notes_on_the_results": {"notes": ["The plasma frequency is 0.45 eV along a, 0.41 along b and 0.12 normal to the ab plane, with a root mean square of 0.36.", "The resistivity times λ is 462 × 10⁻¹⁶ Ω m² along b, 485 along a and 3900 normal to the ab plane, with a harmonic mean of 669. A product of over 999 isn't given as a value, since it is only rough, and the k-mesh's noise can make it far too low.", "The mean plasma frequency is 0.36 eV for the majority spin and 0.04 eV for the minority spin, which add in squares. In these sums the two spins have 0.05 and 0.00 states per eV and atom. With one relaxation time, the current's spin polarisation is 97%, in favour of the majority spin.", "A plasma frequency under 0.2 eV may be mostly the k-mesh's noise.", "In this method it has few carriers, whose number rests on a slight overlap of the bands, so these figures are only rough.", "The remaining notes are on the crystal's structure and ground state.", "The crystal's structure is within 0.1 Å of space group R-3m.", "The magnetic order is undecided, since the lowest states are too close to rank with confidence.", "The ground state's bands, in r²SCAN+rVV10, touch or overlap only slightly, and that functional can close a real gap."]}, "run_times": {"this_property": ["r²SCAN+rVV10 single point with band energies, 9 runs (12 atoms, 384 k-points, spin-polarised): from 52 s (bands at 517 k-points) to 79 s (bands at 320 k-points) on 16 vCPUs (AMD EPYC), summing to 10 min.", "BoltzTraP2, band interpolation and Boltzmann transport, 4 runs (12 atoms, 8 bands): from 2 s (86 irreducible k-points) to 12 s (1,550 irreducible k-points) on 4 vCPUs (AMD EPYC), summing to 22 s.", "Together these used 2.7 vCPU-hours."]}}